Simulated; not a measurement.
{"formula": "Cu2SnS3", "space_group": "Fdd2", "property": "band gap", "method": {"name": "HSE06, without phonons or spin–orbit coupling, but for the values that name the coupling", "program": "dft", "known_error": "In our tests on 80 compounds of Cu or Ag, HSE06 missed the measured gap by 0.35 eV on average, and was usually too narrow."}, "notes": ["The change that spin–orbit coupling makes to the gap is from HSE06 made self-consistent with it.", "The remaining notes are on the crystal's structure and ground state.", "r²SCAN puts Cu's and Ag's filled d levels too high, so such a compound's gap is typically 0.6 to 1.1 eV too narrow, and can close."], "values": {"band_gap_eV": 0.53, "gap_type": "direct", "valence_top_at": "Γ", "conduction_bottom_at": "Γ", "least_direct_gap_eV": 0.53, "band_gap_with_spin_orbit_eV": 0.52, "least_direct_gap_with_spin_orbit_eV": 0.52}, "structure": {"cell": {"a": 7.661, "b": 23.008, "c": 10.879}, "sites": [["Cu", "8a", 0, 0, 0], ["Cu", "8a", 0, 0, 0.4944], ["Cu", "16b", 0.0063, 0.1666, 0.4924], ["Sn", "16b", 0.0166, 0.3289, 0.4946], ["S", "16b", 0.0023, 0.2548, 0.8626], ["S", "16b", 0.0107, 0.0795, 0.8681], ["S", "16b", 0.0157, 0.4168, 0.8791]], "relaxed_in": "r²SCAN", "starting_structure": "a calculated one from the Alexandria database"}, "ground_state": {"method": "r²SCAN", "program": "dft", "energy_above_hull_meV_per_atom": 21, "band_gap_eV": 0.0, "band_gap_with_spin_orbit_eV": 0.0, "magnetic_order": "none"}, "notes_on_the_results": {"notes": ["The structure was relaxed as a metal's, since r²SCAN leaves it no gap."]}, "run_times": {"this_property": ["HSE06 single point with band energies, 2 runs (24 atoms, 32 k-points): 78 s (bands at 3 k-points) and 84 s (bands at 4 k-points) on 32 vCPUs (AMD EPYC).", "HSE06 single point with band energies, 4 runs (24 atoms): from 60 s (9 k-points, bands at 3 k-points) to 2.5 min (9 k-points, bands at 4 k-points) on 16 vCPUs, summing to 7.0 min.", "HSE06 single point (24 atoms, 32 k-points): 2.3 min on 32 vCPUs (AMD EPYC).", "HSE06 single point, 2 runs (24 atoms): 88 s (9 k-points) and 2.8 min (25 k-points) on 16 vCPUs (AMD EPYC).", "HSE06+SOC single point with band energies, 2 runs (24 atoms, 25 k-points): 25 min (bands at 1 k-point) and 27 min (bands at 4 k-points) on 8 vCPUs (AMD EPYC).", "Together these used 13 vCPU-hours."]}}